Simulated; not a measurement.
{"formula": "SrAl2SiO6", "space_group": "C2/c", "property": "electronic permittivity and Born charges", "method": {"name": "HSE06 perturbation theory, with the ions held, on the structure from r²SCAN", "program": "dft", "known_error": "In our tests of HSE06 on 19 crystals without moments, the electronic permittivity was typically 2% from the measured one, and at worst 35% too low."}, "notes": ["The indices and the reflectance, at normal incidence, hold well below the gap and above the vibrations, and the polarisability is by Clausius and Mossotti's relation. A single permittivity is a mean over directions, and the single index and the reflectance follow from the mean electronic permittivity. The principal indices are listed lowest first, and the birefringence is their spread.", "Tensors have x along a and y in the plane of a and b, and a Born tensor is that of the atom at its site's listed position, with a row for each direction of the field. An element's sites are numbered in the structure's order.", "The structure's stability wasn't tested in HSE06.", "The remaining notes are on the crystal's structure and ground state.", "The gap in r²SCAN is typically 20 to 30% too narrow, by our tests."], "structure": {"cell": {"a": 10.751, "b": 9.126, "c": 6.198, "beta": 120.54}, "sites": [["Sr", "4e", 0, 0.1914, 0.25], ["Al", "8f", 0.2052, 0.4381, 0.1549], ["Si", "4e", 0, 0.809, 0.25], ["O", "8f", 0.0997, 0.2836, 0.0001], ["O", "8f", 0.1047, 0.0913, 0.6925], ["O", "8f", 0.1773, 0.4396, 0.4146]], "relaxed_in": "r²SCAN", "starting_structure": "a calculated one from the Alexandria database"}, "values": {"electronic_permittivity": 2.63, "refractive_index": 1.62, "principal_refractive_indices": [1.607, 1.607, 1.648], "birefringence": 0.041, "reflectance_below_the_gap": 0.056, "electronic_polarisability_Å3_per_formula_unit": 11.0, "electronic_permittivity_tensor": [[2.61, 0, -0.06], [0, 2.58, 0], [-0.06, 0, 2.68]], "born_charges_e": [{"site": "Sr", "mean": 2.44, "tensor": [[2.32, 0, -0.27], [0, 2.42, 0], [-0.27, 0, 2.57]]}, {"site": "Al", "mean": 2.68, "tensor": [[2.76, 0.27, -0.01], [0.12, 2.43, -0.03], [-0.08, 0.01, 2.83]]}, {"site": "Si", "mean": 3.08, "tensor": [[3.08, 0, -0.07], [0, 2.93, 0], [0.07, 0, 3.24]]}, {"site": "O1", "mean": -1.82, "tensor": [[-1.53, -0.39, -0.06], [-0.36, -1.86, -0.57], [-0.04, -0.56, -2.07]]}, {"site": "O2", "mean": -1.81, "tensor": [[-2.22, 0.38, -0.03], [0.42, -1.56, 0.07], [-0.06, 0.1, -1.64]]}, {"site": "O3", "mean": -1.81, "tensor": [[-1.71, 0.02, 0.27], [0.09, -1.68, -0.42], [0.29, -0.27, -2.02]]}]}, "ground_state": {"method": "r²SCAN", "program": "dft", "energy_above_hull_meV_per_atom": 72, "magnetic_order": "none"}, "run_times": {"this_property": ["HSE06 single point (20 atoms, 12 k-points): 28 s on 16 vCPUs (Intel Xeon).", "HSE06 DFPT permittivity and Born charges with their ground state (20 atoms, 12 k-points, further k-points of its own for the field's response): 70 s on 16 vCPUs (Intel Xeon).", "Together these used 26 vCPU-minutes."]}}